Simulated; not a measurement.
{"formula": "MgBeS2", "space_group": "I-42d", "property": "point defect", "of": {"defect": "N on S's site"}, "method": {"name": "r²SCAN supercell at one k-point, searched from several starting structures in PBEsol, corrected for its size, and set against HSE06's band edges", "program": "VASP 6.6.1, with our DFT code for the band edges and the permittivity, and pydefect 0.10.1 for the correction", "known_error": "Twenty-four acceptors' levels were 0.26 eV from measured ones on average, and mostly too deep, and localised holes were up to 0.8 eV too deep; formation energies were 0.5 eV off for Schottky and Frenkel pairs, nearly all in halides, and a like calculation of neutral oxygen vacancies was 0.8 eV off."}, "notes": ["Charges from +3 to −1 were calculated, in a supercell of 48 atoms whose images lie 9.9 Å apart. There, at one mean-value k-point, away from Γ, VASP relaxed 16 defect structures with PBEsol, and then, with r²SCAN, the best at each charge that the defect held. A relaxation stops, often at its first step in the second functional, once it is predicted to gain under 4 meV more in the first or 8 meV in the second, and that gain is counted. One that runs out of steps may have up to 50 meV left. The size correction (after Kumagai and Oba) uses a static permittivity of 7.1 to 7.4 by axis.", "The remaining notes are on the crystal's structure and ground state.", "The gap in r²SCAN is typically 20 to 30% too narrow, by our tests."], "caution": "Some of these results are doubtful; see the notes after them.", "structure": {"cell": {"a": 5.361, "c": 10.105}, "sites": [["Mg", "4a", 0, 0, 0], ["Be", "4b", 0, 0, 0.5], ["S", "8d", 0.2986, 0.25, 0.125]], "relaxed_in": "r²SCAN", "starting_structure": "a calculated one from the Alexandria database"}, "values": {"host_band_gap_eV": 4.18, "stable_charges": [2, 1, 0, -1], "transition_levels": [{"charges": "+2/+1", "above_valence_band_eV": 0.07, "below_conduction_band_eV": 4.11}, {"charges": "+1/0", "above_valence_band_eV": null, "below_conduction_band_eV": null}, {"charges": "0/-1", "above_valence_band_eV": 1.17, "below_conduction_band_eV": 3.01, "kind": "hole localised at the defect"}], "formation_energy_with_fermi_level_at_valence_band_top_eV": {"+2": 2.04, "+1": 2.12, "0": 2.79, "-1": 3.96}, "formation_energy_with_fermi_level_in_mid_gap_eV": 1.87, "growth_for_these_energies": {"favours_the_defect": "most", "chemical_potentials_from_elements_at_0_K_eV": {"N": -1.03, "S": -1.1}, "in_equilibrium_with": ["the phases into which the crystal would decompose, in its place", "N₂ gas at 1000 K and 1 bar", "solid BeS from the Materials Project", "solid Be₃N₂ from the Materials Project"]}, "unpaired_electrons": {"+2": 1, "+1": 0, "0": 1, "-1": 0}, "capture_of_a_carrier": {"charge_before": 0, "captures": "electron", "zero_phonon_line_eV": 3.01, "relaxation_energy_eV": 0.72, "mean_phonon_energy_meV": 61, "huang_rhys_factor": 11.7, "classical_barrier_to_nonradiative_capture_eV": 1.83, "emission_peak_if_radiative_eV": 2.29, "emission_width_at_300_K_eV": 0.54}}, "ground_state": {"method": "r²SCAN", "program": "our DFT code", "energy_above_hull_meV_per_atom": 63, "magnetic_order": "none"}, "notes_on_the_results": {"notes": ["Aligned by the mean electrostatic potential, HSE06's valence-band top lies 0.44 eV below r²SCAN's, and its conduction-band bottom 0.08 eV above r²SCAN's, whose gap is 3.66 eV with the supercell's settings. Unless it is said below, a deep level stays put while those edges move, so its depth changes by that edge's shift.", "The level (+1/0) isn't settled, since if the localised hole comes out too deep, it comes out too near the valence band. The crossing (+1/−1) doesn't depend on that, and lies 0.92 eV above the valence-band top. At the level (0/−1) the hole is localised on a single N (one with 2 Be and 2 Mg neighbours). Its energy is taken from the orbital that it empties, in the distorted cell with that orbital filled, since r²SCAN would spread it out, and moves with the valence-band top from r²SCAN to HSE06.", "At a charge of −1, it has 2 Be at 1.65 Å and 2 Mg at 2.06 Å, where S had 2 Be at 2.13 Å and 2 Mg at 2.44 Å. At a charge of +1, it has 1 Be at 1.65 Å, 1 S at 1.81 Å and 2 Mg at 2.15 to 2.20 Å, where S had 2 Be at 2.13 Å and 2 Mg at 2.44 Å (of which 1 Be is now 4.05 Å away), and lies 1.3 Å off the site. At a charge of +2, with one unpaired electron and 71% of the atoms' spin on one N, it has 1 Be at 1.62 Å, 1 S at 1.68 Å and 1 Mg at 2.22 Å, where S had 2 Be at 2.13 Å and 2 Mg at 2.44 Å (of which 1 Mg is now 4.57 Å away and 1 Be is now 3.73 Å away), and lies 1.6 Å off the site, and one Mg atom has moved 0.8 Å away from the defect's site. At a charge of 0 the defect has the localised hole. 68% of its orbital is on one N. The N's 2 bonds to Be, of 1.65 Å, lengthen by 0.09 Å, and its 2 bonds to Mg, of 2.06 Å, lengthen by between 0.14 and 0.19 Å.", "These energies put the crystal 63 meV per atom above its competing phases of other formulas, so it is taken as level with them, which narrows the chemical potentials' range or fixes them.", "At a charge of 0 the defect can capture an electron from the conduction-band bottom, which frees 3.01 eV. The atoms then move, by 1.4 amu^½ Å in mass-weighted distance, and give 0.72 eV to phonons, so the emission peaks at 2.29 eV. Of that relaxation, 0.19 eV is the correction for the cell's size, mostly for the ions' polarisation beyond it. The motion and its forces are only those within the cell. By the forces that set off that motion, the phonons' mean energy is 61 meV, and so the Huang–Rhys factor is 12. That makes the band 0.49 eV wide at half its height in the cold, and 0.54 eV at 300 K. The two states' parabolas cross 1.8 eV up, which is the classical barrier to capture without light. Any error in HSE06's gap passes into these energies. Stiff modes rule the phonons' mean energy, so the Huang–Rhys factor is a lower bound. In our tests in GaN, this method's emission peaks were 0.15 to 0.9 eV too low.", "That near the valence-band top, and at so high a charge, (+2/+1) may not lie in the gap at all, given the error of the correction for the cell's size.", "These numbers aren't settled, and are only for information. Counted from the valence-band top, the runs put the level (+1/0) at 0.68 eV.", "N₂ is taken as no richer than at 1000 K and 1 bar, and all else is at 0 K. With the Fermi level less than 0.22 eV below the conduction-band bottom its energy is below zero, so it would form until it had pushed the Fermi level back. No growth is in equilibrium with so unstable a crystal. Its own atoms' chemical potentials are on average 0.06 eV higher than those that are used, and one element's may be many times that, which would shift the formation energies, but not the levels.", "The level (+2/+1) lies inside r²SCAN's own valence band, and would leave the gap if it moved with that edge to HSE06's. The charge 0 is stable by only 0.25 eV, which is within this method's error, so it may not be stable at all. Only the nearest neighbours are listed, so longer bonds may be left out. HSE06 often makes so wide a gap too narrow, by a few tenths of an eV or, in the widest, by over 2 eV, so levels may lie further from one edge or both than is given, and one just inside the true gap may be missed. The edges' error also passes into the formation energies of charged states, and of those with a shallow or localised carrier."]}, "run_times": {"this_property": ["Our DFT code, r²SCAN single point (8 atoms, 75 k-points): 3 s on 4 vCPUs (Intel Xeon 6975P-C).", "Our DFT code, HSE06 single point (8 atoms, 32 k-points): 5 s on 16 vCPUs (AMD EPYC).", "Our DFT code, r²SCAN single point with band energies (8 atoms, 147 k-points, bands at 4 k-points): 3 s on 4 vCPUs (Intel Xeon 6975P-C).", "Our DFT code, r²SCAN DFPT Γ-point phonons, permittivity and Born charges with their ground state (8 atoms, 75 k-points, further k-points of its own for the field's response): 24 s on 4 vCPUs (AMD EPYC).", "pydefect, finite-size charge corrections, 26 runs: 2 to 3 s each on 4 vCPUs (AMD EPYC), summing to 57 s.", "Its runs, timed or not, include those on the perfect crystal, and any on an element, but not those behind its hull of competing phases."]}}